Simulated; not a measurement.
{"formula": "KHF2", "space_group": "I4/mcm", "property": "the optical frequencies, with the atoms that move in each", "method": {"name": "lattice dynamics at Γ, starting from the crystal as relaxed in r²SCANh", "program": "our DFT code", "run_in": "r²SCANh", "as_run": ["Our DFT code calculated the vibrations at Γ by perturbation theory in r²SCANh, for the relaxed crystal."], "in_general": "The harmonic frequencies at the zone centre of the primitive cell are calculated in the ground state's own method and magnetic order, for a metal or an insulator. They leave out the longitudinal shift, anharmonicity and the rest of the zone, so they can't show that a crystal is stable. Against 15 or more crystals' measurements, r²SCAN's and HSE06's highest frequency was typically 2 or 3% off, more if soft. Our DFT code gives the force constants, or VASP the forces on displaced atoms, from which our own scripts take them. The scripts impose the crystal's symmetry and the acoustic sum rule, and find the modes."}, "notes": ["Our DFT code calculated the vibrations at Γ by perturbation theory in r²SCANh, for the relaxed crystal."], "values": {"lowest_optical_vibration_at_Γ_in_cm⁻¹": 101, "highest_vibration_at_Γ_without_the_longitudinal_shift_in_cm⁻¹": 1357}, "structure": {"cell": {"a": 5.605, "c": 6.72}, "sites": [["K", "4a", 0, 0, 0.25], ["H", "4d", 0, 0.5, 0], ["F", "8h", 0.143, 0.643, 0]], "relaxed_in": "r²SCANh", "starting_structure": "a measured one from the Crystallography Open Database"}, "notes_on_the_results": {"notes": ["Optical vibrations at Γ in cm⁻¹, each with the element that has the largest share of its kinetic energy: 101 (×2, 53% K), 120 (97% F), 138 (×2, 68% F), 150 (65% K), 155 (×2, 53% F), 156 (100% F), 164 (50% K), 188 (×2, 79% F), 210 (65% F), 650 (100% F), 659 (100% F), 1224 (×2, 98% H), 1256 (98% H), 1308 (97% H), 1357 (×2, 98% H). In a polar crystal these are the transverse frequencies.", "Each element's frequency in cm⁻¹, if one of its atoms moved in every primitive cell, all in step, with the other atoms held, as a root mean square over sites and directions: K 132, H 1274 and F 329. The root mean square of all the frequencies at Γ, with the three acoustic ones as zero, is 681 cm⁻¹."]}, "run_times": {"this_calculation": ["Our DFT code, r²SCANh DFPT Γ-point phonons with their ground state (8 atoms, 5×5×5 k-mesh): 4.7 min on 16 vCPUs (AMD EPYC)."]}}